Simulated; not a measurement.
{"series": "SiH4* + F* → SiH3* + HF* on MnP-type RhSi(011)", "what_changes": "the layer that covers the face", "about": "These values are gathered from the members' own records, and the series may have further members that aren't given here. A pair of members is compared in the methods that have both. The methods disagree on it if two put it in opposite orders, each by more than any stated margin, and it's otherwise too close to tell if one is within that margin. Signs are counted likewise. A percentage is null where the mean size is within the margin. Agreement between methods doesn't show that they're right.", "quantities": [{"quantity": "the top above the reactants, in eV", "methods_and_checks": ["Plane-wave PAW DFT. rev-vdW-DF2 made the structures and vibrations, from starts that learned potentials proposed, and r²SCAN+rVV10, optB88-vdW and RPBE are single points on those structures. optB88-vdW is close kin to rev-vdW-DF2, so their agreement shows little. RPBE has no dispersion, so it binds large fragments too weakly, to the slab and to each other. A star marks what is adsorbed. Energies are electronic, with no zero-point energy unless they say so. PET-MAD ran with D3 dispersion. A covered cell keeps its whole layer, and no barrier to getting through that is counted. Against 15 barriers of small molecules on Ru, Rh, Ir and NiAl, derived from measurements (three are those of functionals that match molecular beams, one of them RPBE), the mean absolute error was 0.41 eV (46% of the mean size) in rev-vdW-DF2, 0.50 (55%) in r²SCAN+rVV10, 0.35 (39%) in optB88-vdW and 0.16 (18%) in RPBE. On average rev-vdW-DF2 put the 7 from the gas 0.56 eV (77%) too low, the 5 splittings on the surface 0.29 eV (31%) too low and the 3 recombinations 0.28 eV (22%) too high. In rev-vdW-DF2, 29 differences between them of over 0.2 eV (0.87 on average) were 58% off, and 86% had the right sign. So rev-vdW-DF2 missed our pass mark (0.2 eV and 25%, with differences under 50% off and 85% right in sign). RPBE met it. Trends between faces are barely tested. No measured case had a halogen, a precursor or a large ligand, or was on Mo or a silicide. That check is of clean faces. Among spectators only two values were checked, water's binding among O on Ru and CO's barrier to burning among O on Rh (with 0.44 of a layer, against the measured 0.5), and the mean absolute error was 0.18 eV (20% of the mean size) in rev-vdW-DF2, 0.33 (37%) in r²SCAN+rVV10, 0.18 (21%) in optB88-vdW and 0.27 (30%) in RPBE. These are too few for a pass."], "members": [{"member": "none", "note": "On the lowest proposed path DFT couldn't converge this step's saddle, so the barrier is only an estimate, which may be too high or too low.", "r²SCAN+rVV10": 0.95, "optB88-vdW": 1.06, "RPBE": 1.03}, {"member": "F*, 16 in the cell, or 10.1 a nm²", "note": "Its own record lists doubts. ", "r²SCAN+rVV10": 2.42, "optB88-vdW": 2.55, "RPBE": 2.76}]}]}